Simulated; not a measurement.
{"formula": "C8H16O4", "space_group": "I4", "property": "electric field gradients and quadrupole couplings", "method": {"name": "r²SCAN+rVV10", "program": "dft", "known_error": "In our tests on 74 crystals, 83 quadrupole couplings of various elements lay typically 10% from the measured ones, and within 25% four times in five, though small ones can be far off."}, "notes": ["The gradients are for atoms at rest. Vzz is the tensor's principal value of largest size. A coupling is the size of eQVzz/h, for the isotope's tabulated quadrupole moment Q (Stone, IAEA, INDC(NDS)-0833, 2021). A site's number counts its element's sites in the structure's order.", "Our tests had no ²H. Where water or a CH₃, NH₃ or NH₄ group turns, a measured coupling is an average, and can be far smaller.", "The remaining notes are on the crystal's structure and ground state.", "In a crystal of molecules, the gap in r²SCAN+rVV10 was typically 35 to 45% narrower than by G₀W₀ in our tests."], "caution": "Some of these results are doubtful; see the notes after them.", "structure": {"cell": {"a": 10.316, "c": 3.996}, "sites": [["C", "8c", 0.0492, 0.1583, 0], ["C", "8c", 0.0922, 0.2951, 0.073], ["H", "8c", 0.0221, 0.364, 0.9723], ["H", "8c", 0.0428, 0.1378, 0.7308], ["H", "8c", 0.0983, 0.3086, 0.3436], ["H", "8c", 0.1869, 0.3144, 0.9633], ["O", "8c", 0.0749, 0.8575, 0.1455]], "relaxed_in": "r²SCAN+rVV10", "starting_structure": "a measured one from the Crystallography Open Database"}, "values": {"sites": {"C1": {"Vzz_1e21_V_per_m2": -4.1, "asymmetry": 0.66}, "C2": {"Vzz_1e21_V_per_m2": 0.69, "asymmetry": 0.64}, "H1": {"Vzz_1e21_V_per_m2": 2.84, "asymmetry": 0.03, "isotope": "2H", "quadrupole_coupling_size_MHz": 0.196, "highest_NQR_line_MHz": 0.149}, "H2": {"Vzz_1e21_V_per_m2": 2.45, "asymmetry": 0.02, "isotope": "2H", "quadrupole_coupling_size_MHz": 0.17, "highest_NQR_line_MHz": 0.128}, "H3": {"Vzz_1e21_V_per_m2": 2.81, "asymmetry": 0.04, "isotope": "2H", "quadrupole_coupling_size_MHz": 0.194, "highest_NQR_line_MHz": 0.148}, "H4": {"Vzz_1e21_V_per_m2": 2.74, "asymmetry": 0.03, "isotope": "2H", "quadrupole_coupling_size_MHz": 0.189, "highest_NQR_line_MHz": 0.143}, "O": {"Vzz_1e21_V_per_m2": 17.1, "asymmetry": 0.87, "Vzz_axis": "at right angles to c", "isotope": "17O", "quadrupole_coupling_size_MHz": 10.6, "highest_NQR_line_MHz": 2.86}}}, "ground_state": {"method": "r²SCAN+rVV10", "program": "dft", "energy_above_hull_meV_per_atom": 154, "magnetic_order": "none"}, "notes_on_the_results": {"notes": ["By Löwdin's projections, O's p orbital along the axis of Vzz holds 1.26 electrons, and the two across it 1.75 each on average. These counts move charge from anions to cations, so they compare only between sites with like neighbours, and to about 0.03 electron. In our tests such counts followed large changes of a gradient, but not always those of about 10%.", "Where the asymmetry is near 1, Vzz's sign and axis say little.", "The remaining notes are on the crystal's structure and ground state.", "Its volume ends 6% smaller than in the measured structure from which it began. The calculation leaves out thermal and zero-point expansion.", "Another structure of this formula, a measured one (COD 7225252) in space group P-1, made of separate C₄H₈O₂ molecules, lies 23 meV per atom below the crystal."]}, "run_times": {"this_property": ["r²SCAN+rVV10 single point with electric field gradients (28 atoms, 180 k-points): 5 s on 16 vCPUs (AMD EPYC).", "r²SCAN+rVV10 single point (28 atoms, 180 k-points): 10 s on 16 vCPUs (Intel Xeon).", "Together these used 4.0 vCPU-minutes."]}}